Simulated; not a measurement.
{"formula": "Pd5PtCu4", "space_group": "P4/mmm", "property": "magnetic moments under pressure", "method": {"name": "r²SCAN, from cells of slightly less and more volume with the shape and atoms relaxed, at 0 K", "program": "dft", "known_error": "In our tests of r²SCAN on three strongly magnetic metals, the net moment's fall with pressure was within 12% of the measured one in two of them, but three times too small in YFe₂, and in 29 crystals whose d ln m/d ln V was 1 or more, another meta-GGA found no magnetic order in half, and typically differed by a factor of two in the rest."}, "notes": ["The values leave out spin–orbit coupling."], "caution": "The crystal's structure or ground state is in some doubt; see the notes after the results.", "structure": {"cell": {"a": 2.758, "c": 17.905}, "sites": [["Pd", "1a", 0, 0, 0], ["Pd", "2g", 0, 0, 0.1945], ["Pd", "2g", 0, 0, 0.3886], ["Pt", "1d", 0.5, 0.5, 0.5], ["Cu", "2h", 0.5, 0.5, 0.0972], ["Cu", "2h", 0.5, 0.5, 0.2914]], "relaxed_in": "r²SCAN", "starting_structure": "a calculated one from the Alexandria database"}, "values": {"log_moment_slope_with_log_volume": 0.37, "hydrostatic_bulk_modulus_GPa": 183}, "ground_state": {"method": "r²SCAN", "program": "dft", "energy_above_hull_meV_per_atom": 21, "magnetic_order": "antiferromagnetic", "kind_of_order_is_decided_in_this_method": false}, "notes_on_the_results": {"notes": ["With 2% less and more volume (steps of 0.02 in ln V), and the shape and atoms relaxed, in the same magnetic order, the pressure changes by +3.85 and −3.47 GPa, which is a bulk modulus of 183 GPa. Each 1% of volume changes a by 0.26% and c by 0.47%.", "The integral of the spin density's size, which is 0.08 μB per atom, changes by −0.98% when squeezed and by +0.50% when stretched, so d ln m/d ln V is 0.37.", "The remaining notes are on the crystal's structure and ground state.", "The magnetic order is undecided, since the lowest states are too close to rank with confidence. DFT often gives a metal weak moments that the real one lacks, so this one's may not be real.", "The moments vanish in a run with spin–orbit coupling, so the magnetic order that is given may exist only without it."]}, "run_times": {"this_property": ["r²SCAN relaxation in a fixed cell, 7 runs (20 atoms, 324 k-points, spin-polarised): from 44 s (2 steps) to 2.4 min (3 steps) on 16 vCPUs, summing to 9.0 min."]}}